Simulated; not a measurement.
{"material": "amorphous Ca₀.₈Si₀.₂O₁.₂ on Si", "family": "amorphous insulators on silicon, germanium and other cubic channels", "design": {"channel": "Si", "host": "Ca", "guest": "Si", "share": 0.2, "nitrogen": 0}, "what": "one cell of amorphous Ca₀.₈Si₀.₂O₁.₂", "formula": "Ca40O60Si10", "method": "Quenched from the melt with the learned potential PET-MAD, which also gave the vibrations, and relaxed with its cell in r²SCAN (our DFT code). The gap with vibrations is from one snapshot, so its difference from the gap at rest is noisy. A gap is at Γ. It passes over one filled level for every 20 anions, and up to as many empty ones that are spread over fewer than ten atoms. Our DFT code is version 0.2.0, and VASP is version 6.6.1, in our patched build r10. PET-MAD gives forces in two ways, as the gradient of its energy and by a quicker direct prediction, which needn't agree with it. This cell was quenched with the gradient, and the glasses in the method's own check against measurements with the direct forces. The optical permittivity is from r²SCAN in VASP.", "check_against_measurements": {"summary": "This method failed its check, against internal photoemission from one group on 12 channels and photoemission from seven groups on silicon. Between channels, a change in the insulator's conduction edge over the channel's valence edge was 0.68 eV off (root mean square), where 0.5 was allowed and predicting no change gives 0.70. A change of insulator was 0.69 eV off for electrons, against 0.64, and 0.87 for holes, against 0.92. Without silica, both were about twice as far off as predicting no change. Against internal photoemission, the conduction edges of insulators other than silica lay 0.5 eV too low on silicon, on average, and 0.5 eV too high on germanium. Barriers for holes were 0.7 eV too high on average, and Al₂O₃'s and HfO₂'s on silicon 0.9 to 2.3 eV too high. Nine of the alloy channels weren't compared, SiGe among them. The channel's gap, which the barrier for electrons subtracts, is unchecked, as are the density, the permittivity and the bonds.", "properties": {}}, "caveats": ["By our own rule, a cell is partly crystallised if its cations' strongest Bragg peak is over half a perfect crystal's. Glassy ones have 0.15 to 0.4 of it, and some lie between.", "The hybrid's gaps of these glasses can miss those of real films by about 2 eV either way. Silica's is 9.9 eV against a measured 8.9 (Afanas'ev and Stesmans, 2000)."], "quench_ps": 14.1, "partly_crystallised": false, "density_g_cm3": 2.84, "optical_permittivity_zz": 2.962, "gap_ev": {"r2scan": 3.705, "hse06": 4.663, "dielectric_dependent_pbe0": 6.163, "dielectric_dependent_pbe0_with_vibrations": 5.642}, "cations": {"Ca": {"anions_around": 5.425, "median_bond_angstrom": 2.354}, "Si": {"anions_around": 4.0, "median_bond_angstrom": 1.637}}, "largest_force_left_ev_angstrom": 0.026, "structure_from_learned_potential": {"lattice_angstrom": [[11.937, 0.0, 0.0], [0.0, 11.937, 0.0], [0.0, 0.0, 11.937]], "sites_fractional": [["O", 0.712, 0.8406, 0.5555], ["Ca", 0.3352, 0.6158, 0.4242], ["O", 0.2671, 0.2579, 0.3856], ["O", 0.9566, 0.7248, 0.5756], ["Ca", 0.214, 0.596, 0.7062], ["O", 0.8882, 0.5243, 0.2897], ["Ca", 0.232, 0.4702, 0.1274], ["O", 0.4015, 0.5378, 0.7763], ["O", 0.9866, 0.0349, 0.7572], ["Ca", 0.619, 0.6666, 0.553], ["O", 0.0859, 0.5002, 0.0032], ["Ca", 0.0758, 0.6864, 0.9487], ["O", 0.6904, 0.3361, 0.9116], ["Ca", 0.6234, 0.5291, 0.8023], ["O", 0.5811, 0.5989, 0.969], ["O", 0.0807, 0.0665, 0.1131], ["O", 0.2549, 0.7037, 0.5672], ["Ca", 0.0099, 0.1031, 0.9375], ["Ca", 0.9799, 0.2817, 0.3489], ["O", 0.7769, 0.5637, 0.5251], ["Si", 0.4339, 0.4547, 0.6705], ["Ca", 0.7435, 0.3745, 0.3272], ["Ca", 0.4334, 0.2923, 0.4864], ["Si", 0.7388, 0.9836, 0.9415], ["Ca", 0.552, 0.1595, 0.2748], ["O", 0.1178, 0.1678, 0.6405], ["O", 0.1552, 0.9518, 0.6206], ["O", 0.8591, 0.2846, 0.1926], ["Ca", 0.5518, 0.6881, 0.2395], ["Ca", 0.8701, 0.6179, 0.7035], ["O", 0.8696, 0.3217, 0.4904], ["O", 0.6955, 0.09, 0.1943], ["Ca", 0.8339, 0.753, 0.4413], ["O", 0.3771, 0.8274, 0.0611], ["O", 0.435, 0.217, 0.9191], ["Ca", 0.6008, 0.8742, 0.7273], ["O", 0.6022, 0.301, 0.4177], ["Ca", 0.8898, 0.8711, 0.704], ["O", 0.0159, 0.8814, 0.3837], ["Ca", 0.7218, 0.903, 0.2069], ["O", 0.4547, 0.3278, 0.7188], ["Ca", 0.5878, 0.1873, 0.7964], ["Ca", 0.4153, 0.8854, 0.3602], ["O", 0.9115, 0.2793, 0.8812], ["O", 0.5515, 0.2891, 0.1063], ["Si", 0.7968, 0.3296, 0.8248], ["O", 0.4337, 0.8672, 0.8301], ["Ca", 0.2615, 0.897, 0.9285], ["Ca", 0.1666, 0.3555, 0.6122], ["O", 0.3357, 0.451, 0.5758], ["O", 0.2833, 0.4717, 0.3129], ["O", 0.5738, 0.0609, 0.6479], ["O", 0.3681, 0.1332, 0.5856], ["Ca", 0.4229, 0.6938, 0.9151], ["Si", 0.1125, 0.0463, 0.7088], ["O", 0.2621, 0.0064, 0.3166], ["O", 0.2225, 0.7365, 0.8333], ["O", 0.5466, 0.8751, 0.2289], ["O", 0.4139, 0.1182, 0.1253], ["O", 0.8303, 0.9785, 0.3417], ["O", 0.4982, 0.6924, 0.4099], ["O", 0.8191, 0.5723, 0.0841], ["Si", 0.2903, 0.7433, 0.127], ["Ca", 0.3114, 0.8425, 0.6858], ["Si", 0.4361, 0.2338, 0.056], ["O", 0.1943, 0.0469, 0.82], ["Ca", 0.1316, 0.9134, 0.2291], ["Ca", 0.9141, 0.1813, 0.6286], ["Ca", 0.2089, 0.0879, 0.4706], ["O", 0.6976, 0.8772, 0.0188], ["O", 0.8109, 0.4557, 0.7772], ["O", 0.1058, 0.4007, 0.4378], ["Si", 0.4696, 0.0434, 0.5604], ["O", 0.1259, 0.3384, 0.2314], ["O", 0.3226, 0.6212, 0.0738], ["Ca", 0.0436, 0.4138, 0.8434], ["Ca", 0.7208, 0.2034, 0.0549], ["Ca", 0.3532, 0.396, 0.897], ["Ca", 0.5132, 0.957, 0.0608], ["O", 0.0164, 0.1015, 0.3714], ["O", 0.9232, 0.7271, 0.8488], ["O", 0.7566, 0.2509, 0.7186], ["Si", 0.2008, 0.3713, 0.3443], ["O", 0.6346, 0.073, 0.9404], ["O", 0.4273, 0.9152, 0.5626], ["O", 0.7584, 0.9393, 0.8159], ["O", 0.6703, 0.5248, 0.2358], ["O", 0.8444, 0.0479, 0.0034], ["Ca", 0.6423, 0.4592, 0.0618], ["Ca", 0.1083, 0.7991, 0.5201], ["Ca", 0.8967, 0.0955, 0.1906], ["Ca", 0.2318, 0.1578, 0.1959], ["O", 0.5533, 0.4945, 0.6209], ["O", 0.1665, 0.7905, 0.084], ["O", 0.8991, 0.0126, 0.542], ["O", 0.6792, 0.6927, 0.7533], ["O", 0.2956, 0.7492, 0.2629], ["O", 0.7672, 0.7196, 0.2562], ["Ca", 0.9543, 0.5072, 0.496], ["Ca", 0.7096, 0.3864, 0.573], ["O", 0.0512, 0.4923, 0.6715], ["O", 0.33, 0.3193, 0.0757], ["Ca", 0.7024, 0.0097, 0.4926], ["Ca", 0.9568, 0.4354, 0.1238], ["Ca", 0.314, 0.1859, 0.7654], ["Ca", 0.7551, 0.7137, 0.9369], ["Si", 0.9442, 0.9934, 0.4146], ["Si", 0.791, 0.5916, 0.2178], ["O", 0.5173, 0.0637, 0.4334], ["O", 0.2127, 0.3426, 0.7983]]}, "structure_after_r2scan": {"lattice_angstrom": [[12.131, 0.422, -0.281], [0.422, 11.552, 0.046], [-0.281, 0.046, 11.885]], "sites_fractional": [["O", 0.7072, 0.8657, 0.5627], ["Ca", 0.3419, 0.6093, 0.4242], ["O", 0.2614, 0.2587, 0.4248], ["O", 0.9446, 0.735, 0.5713], ["Ca", 0.2216, 0.5846, 0.6982], ["O", 0.9047, 0.5215, 0.2904], ["Ca", 0.2141, 0.4683, 0.139], ["O", 0.4115, 0.5282, 0.7809], ["O", 0.9833, 0.0434, 0.7472], ["Ca", 0.6041, 0.6915, 0.5584], ["O", 0.0874, 0.4922, 0.9875], ["Ca", 0.0804, 0.6852, 0.9322], ["O", 0.699, 0.3305, 0.9174], ["Ca", 0.6201, 0.5321, 0.8049], ["O", 0.5807, 0.6019, 0.9747], ["O", 0.086, 0.0572, 0.1037], ["O", 0.2624, 0.7065, 0.5664], ["Ca", 0.9948, 0.0921, 0.9334], ["Ca", 0.9672, 0.3241, 0.3257], ["O", 0.7675, 0.5857, 0.5328], ["Si", 0.4391, 0.4512, 0.6669], ["Ca", 0.7178, 0.3011, 0.3136], ["Ca", 0.442, 0.2605, 0.5013], ["Si", 0.736, 0.9825, 0.9435], ["Ca", 0.5302, 0.0977, 0.26], ["O", 0.1063, 0.1778, 0.636], ["O", 0.1641, 0.9533, 0.6438], ["O", 0.8521, 0.2866, 0.1677], ["Ca", 0.5652, 0.6919, 0.232], ["Ca", 0.8673, 0.6233, 0.7031], ["O", 0.8572, 0.3347, 0.4713], ["O", 0.7095, 0.1054, 0.2424], ["Ca", 0.8111, 0.7647, 0.4451], ["O", 0.3795, 0.8087, 0.0685], ["O", 0.445, 0.2516, 0.9174], ["Ca", 0.6035, 0.8832, 0.7383], ["O", 0.6162, 0.2596, 0.4527], ["Ca", 0.8763, 0.8882, 0.6933], ["O", 0.0782, 0.9285, 0.4167], ["Ca", 0.7372, 0.9055, 0.1994], ["O", 0.4702, 0.3135, 0.692], ["Ca", 0.6024, 0.1985, 0.7951], ["Ca", 0.4168, 0.8772, 0.3546], ["O", 0.9219, 0.2841, 0.9016], ["O", 0.5449, 0.2815, 0.1232], ["Si", 0.8063, 0.34, 0.8385], ["O", 0.4286, 0.8828, 0.8513], ["Ca", 0.251, 0.9033, 0.9345], ["Ca", 0.1751, 0.3525, 0.5972], ["O", 0.3352, 0.4584, 0.5754], ["O", 0.2803, 0.4632, 0.3188], ["O", 0.5657, 0.0688, 0.6525], ["O", 0.352, 0.0987, 0.6016], ["Ca", 0.4203, 0.6909, 0.9143], ["Si", 0.1102, 0.0593, 0.7152], ["O", 0.2713, 0.0105, 0.3039], ["O", 0.2304, 0.7329, 0.8284], ["O", 0.5548, 0.9006, 0.2252], ["O", 0.4135, 0.1067, 0.096], ["O", 0.8913, 0.9347, 0.3072], ["O", 0.4982, 0.6965, 0.3956], ["O", 0.807, 0.5623, 0.0882], ["Si", 0.2885, 0.7275, 0.1199], ["Ca", 0.3203, 0.8408, 0.6904], ["Si", 0.4354, 0.2379, 0.0534], ["O", 0.1815, 0.0726, 0.8354], ["Ca", 0.1421, 0.9019, 0.2341], ["Ca", 0.9144, 0.1956, 0.5986], ["Ca", 0.1993, 0.0777, 0.4664], ["O", 0.7012, 0.8663, 0.0089], ["O", 0.8186, 0.4782, 0.822], ["O", 0.0992, 0.4181, 0.4313], ["Si", 0.4648, 0.0225, 0.5727], ["O", 0.1352, 0.3225, 0.2371], ["O", 0.3158, 0.6007, 0.0612], ["Ca", 0.0548, 0.3986, 0.8268], ["Ca", 0.7112, 0.195, 0.0696], ["Ca", 0.3305, 0.4288, 0.9191], ["Ca", 0.5068, 0.9379, 0.0289], ["O", 0.991, 0.1298, 0.3661], ["O", 0.9199, 0.739, 0.8445], ["O", 0.774, 0.2785, 0.7186], ["Si", 0.1988, 0.3672, 0.3541], ["O", 0.6259, 0.0729, 0.9514], ["O", 0.4596, 0.8835, 0.5854], ["O", 0.7566, 0.9669, 0.8128], ["O", 0.6812, 0.5032, 0.2473], ["O", 0.836, 0.0387, 0.0183], ["Ca", 0.6405, 0.4524, 0.0689], ["Ca", 0.102, 0.8001, 0.549], ["Ca", 0.9195, 0.0971, 0.1873], ["Ca", 0.2316, 0.1527, 0.174], ["O", 0.5482, 0.5065, 0.6202], ["O", 0.1678, 0.7878, 0.071], ["O", 0.8854, 0.0184, 0.5185], ["O", 0.6717, 0.6987, 0.7581], ["O", 0.2875, 0.7352, 0.2561], ["O", 0.7561, 0.7105, 0.2572], ["Ca", 0.944, 0.5196, 0.4907], ["Ca", 0.7034, 0.4025, 0.5549], ["O", 0.0463, 0.4974, 0.6662], ["O", 0.3224, 0.3173, 0.0801], ["Ca", 0.686, 0.0523, 0.4977], ["Ca", 0.9372, 0.419, 0.0673], ["Ca", 0.327, 0.1875, 0.7774], ["Ca", 0.7645, 0.6944, 0.9375], ["Si", 0.9579, 0.0015, 0.4068], ["Si", 0.7924, 0.5751, 0.2257], ["O", 0.4929, 0.0514, 0.4419], ["O", 0.2298, 0.3594, 0.7846]]}, "run_times": ["r²SCAN and HSE06 on the channel's crystal in our DFT code (8 atoms): 26 s on 16 vCPUs (Intel Xeon).", "melt and quench of the insulator on the channel with PET-MAD, 10 runs (225 atoms): 544 to 1,402 s each on 16 vCPUs (AMD EPYC, Intel Xeon).", "r²SCAN relaxation of the stack in our DFT code, 10 runs (225 atoms): 125 to 581 s each on 16 vCPUs (AMD EPYC, Intel Xeon).", "melt, quench and vibrations of the glass with PET-MAD, on its energy's gradient, 6 runs (110 atoms): 2,086 to 2,393 s each on 4 vCPUs (Intel Xeon).", "r²SCAN relaxation of the glass in our DFT code, 6 runs (110 atoms): 94 to 356 s each on 16 vCPUs (AMD EPYC, Intel Xeon).", "levels of the glass in our DFT code, once with HSE06 and twice with dielectric-dependent PBE0, 6 runs (110 atoms): 266 to 454 s each on 16 vCPUs (AMD EPYC, Intel Xeon)."]}